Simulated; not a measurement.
{"step": "CH3CH2OH* → CH3CH2O* + H*", "covered_by": "(MeCp)*, 3 in the cell, or 1.9 a nm²", "abbreviations": {"MeCp": "methylcyclopentadienyl, C6H7"}, "face": "Ir(111)", "about": "Part of a network of reactions for the thermal atomic layer deposition of Ir on itself. The slab was cut from the crystal at rev-vdW-DF2's lattice (a = 3.859 Å), and is 11.1 Å thick, with its lowest 67% of atoms held. In rev-vdW-DF2's tests of this slab with Cl, CO and an adatom, a finer k-mesh than the energies' moved an energy of adsorption by up to 0.02 eV (1.0%), a wider cell (where the site was the same) by 0.05 eV (2.3%), and more held layers by 0.06 eV (2.9%), where the percentages are of those energies' mean size.", "method": "Plane-wave PAW DFT in our DFT code. rev-vdW-DF2 made the structures and vibrations, from starts that learned potentials proposed, and r²SCAN+rVV10, optB88-vdW and RPBE are single points on those structures. optB88-vdW is close kin to rev-vdW-DF2, so their agreement shows little. RPBE has no dispersion, so it binds large fragments too weakly, to the slab and to each other. A star marks what is adsorbed. Energies are electronic, with no zero-point energy unless they say so. PET-MAD ran with D3 dispersion. The slab is Ir150, with its lowest 100 atoms held, in a cell of 1.61 nm² by 27.5 Å, with a dipole correction. Its k-mesh is 2×2 shifted for structures and 3×3 shifted for energies, which are extrapolated from a Gaussian smearing of 0.2 eV. Each energy had a search for lower electronic states. rev-vdW-DF2's also tested for a magnet, and the other methods have spin only where it found one. In a bond or a structure the slab's atoms are marked (s) and the layer's (l), and z is from the slab's highest atom under the layer alone. Atoms count as bonded within 1.22 times the sum of their covalent radii plus 0.1 Å, and hollows of different stacking aren't told apart. Wavenumbers are with the slab held still, so by the reduced mass the stretch of a bond to one of its atoms is too low, by up to about half where that atom is much the lighter. The layer is held still too, so the stretch of a heavy atom's bond to one of its light atoms can be several times too low. The layer's copies are spectators, and whatever the equation names is added to them. Every structure has that same count, which stay whole on the slab but are arranged anew, and its energy is taken against the layer alone, as its own search arranged it, which needn't be the lowest way. What is added can squeeze the spectators into the rest of a small cell, which can cost more than on a wide face at this coverage. Only a metal atom that is added, bare or in a complex, may bond to spectators, and not if one of its ligands is their like. Any other bond to one counts as another species, and so as another step. Whether such a layer would form, or last at a process's temperature, isn't tested here. Each reactant and product is at its lowest found, in a cell of its own with the whole layer.", "the_layer_alone_in_rev-vdW-DF2": {"copies_by_their_bonds": {"C to 1 Ir (×5)": 3}}, "search": "The learned potential PET-MAD began 18 scans and 40 guesses with the bonds half made, tried tops in 64 further arrangements of the spectators, and refined the lowest. DFT tried 3 of its lowest paths, and a lower one may exist. Moves between sites, of the spectators too, are taken to be faster than the step.", "known_errors": ["Against 15 barriers of small molecules on Ru, Rh, Ir and NiAl, derived from measurements (three are those of functionals that match molecular beams, one of them RPBE), the mean absolute error was 0.41 eV (46% of the mean size) in rev-vdW-DF2, 0.50 (55%) in r²SCAN+rVV10, 0.35 (39%) in optB88-vdW and 0.16 (18%) in RPBE. On average rev-vdW-DF2 put the 7 from the gas 0.56 eV (77%) too low, the 5 splittings on the surface 0.29 eV (31%) too low and the 3 recombinations 0.28 eV (22%) too high. In rev-vdW-DF2, 29 differences between them of over 0.2 eV (0.87 on average) were 58% off, and 86% had the right sign. So rev-vdW-DF2 missed our pass mark (0.2 eV and 25%, with differences under 50% off and 85% right in sign). RPBE met it. Trends between faces are barely tested. No measured case had a halogen, a precursor or a large ligand, or was on Mo or a silicide.", "That check is of clean faces. Among spectators only two values were checked, water's binding among O on Ru and CO's barrier to burning among O on Rh (with 0.44 of a layer, against the measured 0.5), and the mean absolute error was 0.18 eV (20% of the mean size) in rev-vdW-DF2, 0.33 (37%) in r²SCAN+rVV10, 0.18 (21%) in optB88-vdW and 0.27 (30%) in RPBE. These are too few for a pass.", "A lower arrangement may exist. A fragment that is no step's reactant has seldom had such a start.", "Of 161 random states and tops on covered faces, a search twice as long from another seed found one lower by over 0.1 eV for 29 (18%), by 1.12 eV at most, and only a higher one for 25. It found one for 1 of the 2 that had none.", "In 14 random cases with no spin in the narrower cells, VASP's r²SCAN+rVV10 gave the saddles' heights over their two ends within 0.008 eV of this program's on average (1.0% of their mean size), and 0.04 eV at worst."], "outcome": "The top is a saddle that was converged on DFT's forces, with a negative curvature along its mode. DFT relaxations from its two sides gave the structures before and after it. Those could stop at 0.05 eV/Å, so either may be a shelf and no true minimum.", "top_above_the_reactants_eV": {"covered": {"rev-vdW-DF2": 0.62, "r²SCAN+rVV10": 0.67, "optB88-vdW": 0.65}, "clean": {"rev-vdW-DF2": 0.71, "r²SCAN+rVV10": 0.77, "optB88-vdW": 0.75, "RPBE": 0.74}}, "top_above_the_free_molecule_eV": {"covered": {"rev-vdW-DF2": 0.0, "r²SCAN+rVV10": -0.12, "optB88-vdW": -0.08, "RPBE": 1.04, "range": "1.16 eV, 374% of their mean size (0.12 eV without RPBE)", "signs": "differ, but only by RPBE's"}, "clean": {"rev-vdW-DF2": -0.08, "r²SCAN+rVV10": -0.23, "optB88-vdW": -0.08, "RPBE": 0.78}}, "top_above_the_products_eV": {"covered": {"rev-vdW-DF2": 0.51, "r²SCAN+rVV10": 0.59, "optB88-vdW": 0.56, "RPBE": 0.53, "range": "0.08 eV, 15% of their mean size (0.08 eV without RPBE)"}, "clean": {"rev-vdW-DF2": 0.61, "r²SCAN+rVV10": 0.75, "optB88-vdW": 0.64, "RPBE": 0.44}}, "reaction_energy_eV": {"covered": {"rev-vdW-DF2": 0.11, "r²SCAN+rVV10": 0.09, "optB88-vdW": 0.09, "signs": "agree"}, "clean": {"rev-vdW-DF2": 0.1, "r²SCAN+rVV10": 0.02, "optB88-vdW": 0.11, "RPBE": 0.3}}, "rise_of_the_top_from_the_clean_face_eV": {"rev-vdW-DF2": 0.08, "r²SCAN+rVV10": 0.1, "optB88-vdW": 0.0, "RPBE": 0.26, "range": "0.26 eV, 236% of their mean size (0.10 eV without RPBE)", "signs": "too near zero to tell"}, "rates": {"about": "By transition-state theory, at kT/h over the highest in free energy of the top and the two sides, with no tunnelling, diffusion or count of equivalent paths. Where two fragments meet, a constant is per site, and is to be multiplied by both coverages. The adsorbate's atoms vibrate harmonically on a rigid slab, with imaginary modes and those under 50 cm⁻¹ raised to that, which understates the entropy of what is loosely bound. They leave out the layer's own vibrations and the entropy of its arrangements.", "°C": [200, 300, 400], "forward": {"rev-vdW-DF2_zero_point_change_to_the_top_eV": -0.2, "rev-vdW-DF2_prefactor_over_the_top_at_300_°C_per_s": "1.2e+12", "log10_rate_constant_per_s": {"rev-vdW-DF2": [7.5, 8.3, 8.9], "r²SCAN+rVV10": [7.0, 7.9, 8.6], "optB88-vdW": [7.2, 8.1, 8.7], "RPBE": [6.8, 7.7, 8.4], "range": [0.7, 0.6, 0.5], "range_without_RPBE": [0.5, 0.4, 0.3]}}, "backward": {"rev-vdW-DF2_zero_point_change_to_the_top_eV": -0.05, "rev-vdW-DF2_prefactor_over_the_top_at_300_°C_per_s": "3.9e+12", "log10_rate_constant_per_s": {"rev-vdW-DF2": [7.7, 8.6, 9.2], "r²SCAN+rVV10": [6.9, 7.9, 8.6], "optB88-vdW": [7.2, 8.1, 8.8], "RPBE": [7.5, 8.4, 9.0], "range": [0.8, 0.7, 0.6], "range_without_RPBE": [0.8, 0.7, 0.6]}}, "from_the_gas": {"about": "Of an ideal gas that is trapped at every collision, and then either leaves or takes this step, on 15 sites a nm². It assumes a free way to where the path begins, which may be a ready hole in the layer, so the real chance may be orders of magnitude lower.", "collisions_per_site_and_s_at_10_Pa": [12000.0, 11000.0, 10000.0], "log10_chance_per_collision_if_the_way_in_is_free": {"rev-vdW-DF2": [-2.8, -3.0, -3.1], "r²SCAN+rVV10": [-1.5, -1.9, -2.2], "optB88-vdW": [-2.0, -2.3, -2.5], "RPBE": [-13.8, -12.1, -10.8], "range": [12.3, 10.2, 8.6], "range_without_RPBE": [1.3, 1.1, 0.9]}}}, "in_rev-vdW-DF2": {"apart": {"CH3CH2OH*": "no bond to the slab", "CH3CH2O*": "O to 1 Ir", "H*": "H to 1 Ir"}, "along_the_path": {"before": {"eV_against_the_top_on_the_structures_mesh": -0.55, "parting_O8–H9_Å": 0.99, "bonded": "no bond to the slab"}, "top": {"eV_against_the_top_on_the_structures_mesh": 0.0, "parting_O8–H9_Å": 1.43, "bonded": "O to 1 Ir; H to 1 Ir"}, "after": {"eV_against_the_top_on_the_structures_mesh": -0.41, "parting_O8–H9_Å": 2.6, "bonded": "O to 1 Ir; H to 1 Ir"}}, "at_the_top": {"bonds_to_the_slab_Å": {"O8–Ir(s)": [2.16], "H9–Ir(s)": [1.76]}, "own_bonds_Å": {"C1–H2": 1.1, "C1–H3": 1.11, "C1–H4": 1.1, "C1–C5": 1.52, "C5–H6": 1.11, "C5–H7": 1.12, "C5–O8": 1.42}, "bader_charge_e": -0.25, "bader_charges_e": {"C1": 0.01, "H2": -0.01, "H3": 0.01, "H4": -0.01, "C5": 0.49, "H6": -0.01, "H7": -0.0, "O8": -0.95, "H9": 0.2}, "work_function_eV": {"the_layer_alone": 4.01, "with_it": 3.85}, "wavenumbers_cm-1": "919i 58 97 128 186 219 273 362 441 726 776 863 1009 1072 1107 1118 1248 1323 1343 1402 1412 1430 2697 2877 2886 2962 2993", "to_the_nearest_spectators_Å": ["O8–H(l) 2.51", "H9–H(l) 2.53", "H9–H(l) 2.63"], "structure_Å": "C1 0.00 0.00 3.23; H2 -0.79 0.40 3.89; H3 0.09 0.67 2.36; H4 0.95 0.02 3.78; C5 -0.35 -1.41 2.79; H6 -0.47 -2.07 3.66; H7 -1.32 -1.40 2.23; O8 0.67 -1.99 1.97; H9 0.09 -3.11 1.30; Ir(s) 0.79 -1.47 -0.12; Ir(s) -0.53 -3.84 -0.18; H(l) 3.10 -1.66 2.47; H(l) -1.16 -5.01 2.43; H(l) 1.32 -5.06 2.57"}}, "notes": ["CH3CH2OH* is bound differently on the clean face (O to 1 Ir), so the two faces' values are of unlike states.", "Some of the clean face's values are from a cell of another width.", "In RPBE the reactant lies above the free molecule at this structure, so barriers and rates from that state mean little there."], "doubts": ["The barrier to getting through the layer from the gas has no estimate here, and may be what limits this step."], "run_times": ["a search for a fragment's layers with the learned potential PET-MAD (241 atoms): 2,875 s on 16 vCPUs (AMD EPYC).", "anneals by molecular dynamics, and relaxations with a learned potential, and not DFT (189 atoms): 151 s on one shared H100.", "relaxations with a learned potential, and not DFT (189 atoms): 2 s on one shared H100.", "rev-vdW-DF2 relaxation of a slab in our DFT code, 4 runs (189 atoms): 233 to 504 s each on 16 vCPUs (AMD EPYC).", "a run of our DFT code that needed more memory, 3 runs (189 to 198 atoms): 253 to 990 s each on 16 vCPUs (AMD EPYC, Intel Xeon).", "rev-vdW-DF2 single point on a slab in our DFT code, with a search for lower electronic states, 3 runs (189 to 198 atoms): 839 to 1,001 s each on 32 vCPUs (AMD EPYC).", "a search for a fragment's poses with the learned potential PET-MAD (159 atoms): 1,469 s on 16 vCPUs (Intel Xeon).", "a search for a step's saddles with the learned potential PET-MAD, 2 runs (159 to 198 atoms): 1,133 to 1,182 s each on 16 vCPUs (AMD EPYC).", "a search for a fragment's poses among spectators with the learned potential PET-MAD (198 atoms): 877 s on 16 vCPUs (AMD EPYC).", "rev-vdW-DF2 search for a saddle and its ends in our DFT code, with the learned potential PET-MAD choosing the steps (198 atoms): 4,472 s on 16 vCPUs (Intel Xeon).", "r²SCAN+rVV10 single point on a slab in our DFT code, with a search for lower electronic states, 2 runs (189 to 198 atoms): 792 to 1,221 s each on 16 vCPUs (AMD EPYC).", "optB88-vdW single point on a slab in our DFT code, with a search for lower electronic states, 2 runs (189 to 198 atoms): 238 to 353 s each on 16 vCPUs (AMD EPYC).", "RPBE single point on a slab in our DFT code, with a search for lower electronic states, 2 runs (189 to 198 atoms): 248 to 256 s each on 16 vCPUs (AMD EPYC, Intel Xeon).", "rev-vdW-DF2 single point on a slab in our DFT code, with a search for lower electronic states (189 atoms): 169 s on 16 vCPUs (AMD EPYC).", "rev-vdW-DF2 force constants of an adsorbate by finite differences in our DFT code, 2 runs (198 atoms): 1,859 to 2,498 s each on 16 vCPUs (AMD EPYC, Intel Xeon)."]}